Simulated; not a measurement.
{"formula": "RuRhPt", "space_group": "Pmmn", "property": "Mössbauer parameters", "of": {"nucleus": "99Ru"}, "method": {"name": "r²SCAN", "program": "dft", "known_error": "In our tests its isomer shifts missed 11 measured ones by 0.06 mm/s on average, of a range of 1.9."}, "notes": ["The parameters are for atoms at rest. Velocities are for the γ ray of 89.4 keV. The coupling is eQVzz, for the excited level's tabulated quadrupole moment Q of +231 mb (Stone, IAEA, INDC(NDS)-0833, 2021).", "The isomer shift is against Ru metal, from the density at the nucleus by a straight line that is fitted to the measured shifts of 11 sites. Four of those are complex ions, which we calculated in salts of our own choice. We haven't compared this nucleus's calculated couplings with measured ones.", "Spin–orbit coupling is left out, which can move the gradients at and beside Pt. In our tests it moved some heavy elements' by next to nothing, and Bi's in Bi₂Se₃ by over half."], "structure": {"origin_choice": 2, "cell": {"a": 2.712, "b": 3.825, "c": 8.184}, "sites": [["Ru", "2a", 0.25, 0.25, 0.0746], ["Rh", "2a", 0.25, 0.25, 0.4189], ["Pt", "2a", 0.25, 0.25, 0.7516]], "relaxed_in": "r²SCAN", "starting_structure": "a calculated one from the Alexandria database"}, "values": {"sites": {"Ru": {"isomer_shift_mm_per_s": -0.14, "quadrupole_coupling_mm_per_s": 0.13, "Vzz_1e21_V_per_m2": 1.63, "asymmetry": 0.75, "Vzz_axis": "along c (along its bonds to Pt and Rh)"}}}, "ground_state": {"method": "r²SCAN", "program": "dft", "energy_above_hull_meV_per_atom": 28, "magnetic_order": "none"}, "notes_on_the_results": {"notes": ["By Löwdin's projections, Ru's d orbitals hold 7.18 electrons, and dxy + dx²−y² − (dxz + dyz)/2 − dz² is +0.04, with z along the axis of Vzz. These counts move charge from anions to cations, so they compare only between sites with like neighbours, and to about 0.03 electron. A positive imbalance makes Vzz more positive, but uneven p orbitals, which aren't counted, often outweigh it."]}, "run_times": {"this_property": ["r²SCAN single point with electric field gradients (6 atoms, 4,410 k-points): 28 s on 16 vCPUs (Intel Xeon).", "r²SCAN single point with electric field gradients (6 atoms, 2,184 k-points): 46 s on 4 vCPUs (Intel Xeon).", "r²SCAN single point (6 atoms, 1,050 k-points): 35 s on 4 vCPUs (Intel Xeon).", "Together these used 13 vCPU-minutes."]}}